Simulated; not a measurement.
{"material": "MgCu₂ on InAlAs₂(001)", "family": "metallic compounds on III–V and II–VI semiconductors", "design": {"semiconductor": "InAlAs2", "face": "(001)", "contact": "MgCu2"}, "name": "MgCu₂ on InAlAs₂(001)", "semiconductor": "InAlAs2", "semiconductor_face": "(001)", "contact": "MgCu2", "contact_structure": "relaxed from COD 1524810", "contact_space_group": "Fd-3m", "spin": "none, so any magnetic order is left out", "terminating_element": null, "segregated_element": null, "method": "Periodic cells of alternating semiconductor and contact, each with two interfaces and its own orientation of the contact, which takes the strain. The learned potential PET-MAD chose each cell's endings and arrangement. Our DFT code then relaxed all but the semiconductor's middle in r²SCAN (PAW, 480 eV). A barrier joins r²SCAN's Fermi level to the bulk's HSE06 band edges through the electrostatic potential in that middle, with spin–orbit coupling in the valence edge. It and the interface energy are means of the cell's two interfaces. The interface energy is against the bulk semiconductor and the strained contact, whose strain energy is the learned potential's, at the chemical potentials given, which are in the middle of any range that is left free, and against the pure element for any added atoms. That with no reservoir has each cell at the potentials that favour it least, of those that the two crystals allow with the difference between the two mixed elements held as given. A relaxation has settled once its forces are under 0.12 eV/Å and the next step promises under 0.03 eV, or once they are under 0.35 eV/Å and two steps have gained under 0.03 eV.", "check_against_measurements": {"summary": "This method failed its comparison with measurements on such contacts. Against 47 published barriers of cleanly laid contacts on III–V crystals, nearly all pure metals and two on an antimony-covered face, it was 0.30 eV off (root mean square), and 0.19 eV too low on average. The difference between two contacts on one crystal was 0.22 eV off, which is worse than the 0.17 eV of predicting none, though the difference between two semiconductors under one metal did beat that. These compounds, the ordered alloys and interface energies are unchecked. So these values are this method's, and aren't known to be a real contact's.", "properties": {}}, "notes": ["arsenic's chemical potential is against its layers as r²SCAN relaxed them, which lie much further apart than in grey arsenic", "every interface is clean and at 0 K; the search lets the outer 3 to 4 Å of each crystal mix, which for a reactive metal can take up most or all of the contact, as that may be only 11 Å thick", "the search is short and can miss the lowest arrangement, and the barriers have no image lowering or band bending", "the k-mesh is shifted to leave out the zone's centre, so states at a band's very edge aren't sampled; a negative barrier means that the Fermi level lies in the band, and its size is rough", "VASP supplied the band edges' small steps from the k-mesh to the true extrema, and the spin–orbit shift", "the two mixed elements' chemical potentials differ as the energies of formation of InAs and AlAs do, or as nearly as the contact allows", "InAlAs₂ is an ordered crystal, which stands for the alloy with equal parts"], "caution": "Some of these results are doubtful; see the notes after them.", "electron_barrier_eV": 0.29, "hole_barrier_eV": 1.07, "hse06_band_gap_eV": 1.36, "interface_energy_J_per_m2": 0.4, "interface_energy_with_no_reservoir_J_per_m2": 0.7, "values_are": "means over the cells", "cells_without_a_result": 0, "barrier_standard_error_eV": 0.1, "barrier_standard_error_is": "from the 0.14 eV by which such a contact's cells usually scatter", "chemical_potentials_against_the_elements_eV": {"In": -0.37, "Al": -0.85, "As": -0.37, "Mg": -0.19, "Cu": -0.1}, "cells": [{"contact_face": "(111)", "contact_strains_percent": [1.4, -2.5], "area_angstrom2": 103.6, "formula": "Al24As55Cu65In24Mg41", "electron_barrier_eV": 0.34, "hole_barrier_eV": 1.02, "interface_energy_J_per_m2": 0.43, "rough_electron_barriers_at_the_semiconductors_upper_and_lower_faces_from_the_field_in_its_middle_eV": [0.4, 0.28], "k_mesh": [4, 2, 1], "largest_force_eV_per_angstrom": 0.049, "relaxation_settled": true, "thickest_mixed_layer_angstrom": 2.3, "contact_atoms": 106, "contact_atoms_over_3.6_angstrom_from_the_semiconductors": 72, "structure_from_the_learned_potential": {"lattice_angstrom": [[-8.311, 0.0, 0.0], [-4.156, -12.467, 0.0], [1.198, 2.395, 39.92]], "species": ["Cu", "Cu", "Cu", "Cu", "Cu", "Cu", "Cu", "Cu", "Cu", "Cu", "Cu", "Cu", "Cu", "Cu", "Cu", "Mg", "Mg", "Mg", "Mg", "Mg", "Cu", "Cu", "Cu", "Cu", "Cu", "Mg", "Mg", "Mg", "Mg", "Mg", "As", "As", "As", "As", "As", "As", "Mg", "In", "In", "In", "In", "In", "In", "As", "As", "As", "As", "As", "As", "Al", "Al", "Al", "Al", "Al", "Al", "As", "As", "As", "As", "As", "As", "In", "In", "In", "In", "In", "In", "As", "As", "As", "As", "As", "As", "Al", "Al", "Al", "Al", "Al", "Al", "As", "As", "As", "As", "As", "As", "In", "In", "In", "In", "In", "In", "As", "As", "As", "As", "As", "As", "Al", "Al", "Al", "Al", "Al", "Al", "As", "As", "As", "As", "As", "As", "In", "In", "In", "In", "In", "In", "As", "As", "As", "As", "As", "As", "Al", "Al", "Al", "Al", "Al", "Al", "As", "Mg", "As", "As", "As", "As", "As", "Mg", "Mg", "Mg", "Cu", "Mg", "Cu", "Cu", "Cu", "Cu", "As", "Mg", "Mg", "Mg", "Mg", "Mg", "Cu", "Cu", "Cu", "Cu", "Cu", "Cu", "Cu", "Cu", "Cu", "Cu", "Cu", "Cu", "Cu", "Cu", "Cu", "Mg", "Mg", "Mg", "Mg", "Mg", "Cu", "Cu", "Cu", "Cu", "Cu", "Mg", "Mg", "Mg", "Mg", "Mg", "Cu", "Cu", "Cu", "Cu", "Cu", "Cu", "Cu", "Cu", "Cu", "Cu", "Cu", "Cu", "Cu", "Cu", "Cu", "Mg", "Mg", "Mg", "Mg", "Mg", "Cu", "Cu", "Cu", "Cu", "Cu", "Mg", "Mg", "Mg", "Mg", "Mg"], "cartesian_positions_angstrom": [[-5.534, -4.552, -15.924], [-9.683, -12.037, -15.944], [-3.452, -8.288, -15.941], [-7.607, -8.307, -15.932], [-7.604, -0.818, -15.908], [-7.607, -3.299, -15.91], [-5.522, -9.537, -15.917], [-9.681, -7.058, -15.901], [-3.442, -3.298, -15.893], [-3.44, -0.823, -15.909], [-1.356, -2.059, -15.857], [-7.61, -5.818, -15.839], [-11.76, -10.772, -15.854], [-7.6, -10.795, -15.844], [-3.449, -5.797, -15.834], [-5.553, -2.059, -14.58], [-9.636, -4.566, -14.513], [-5.477, -12.023, -14.526], [-9.67, -9.555, -14.536], [-5.516, -7.039, -14.532], [-6.948, -4.538, -13.904], [-11.095, -12.041, -13.912], [-6.929, -9.542, -13.887], [-2.783, -7.052, -13.879], [-2.797, -2.05, -13.848], [-4.147, -4.557, -13.465], [-8.297, -12.034, -13.47], [-8.256, -7.149, -13.372], [-4.099, -9.45, -13.379], [-8.304, -2.056, -13.168], [-10.266, -8.337, -12.007], [-6.11, -8.27, -12.005], [-1.977, -3.943, -11.938], [-1.972, -0.2, -11.943], [-6.205, -0.126, -11.775], [-6.208, -4.011, -11.766], [-4.192, -2.068, -11.676], [-2.098, -6.192, -10.387], [-6.253, -10.414, -10.387], [-10.38, -10.397, -10.255], [-6.224, -6.206, -10.251], [-1.854, -2.071, -10.022], [-6.49, -2.065, -9.961], [-4.188, -10.364, -8.698], [-8.344, -6.249, -8.698], [-4.12, -6.235, -8.69], [-8.277, -10.377, -8.692], [-4.155, -2.071, -8.652], [-8.35, -2.07, -8.248], [-8.301, -8.309, -7.294], [-8.314, -4.299, -7.169], [-4.146, -8.304, -7.293], [-4.148, -4.182, -7.295], [-4.147, 0.038, -7.294], [-0.002, 0.156, -7.167], [-10.38, -8.317, -5.938], [-2.102, -4.17, -5.903], [-6.225, -8.305, -5.938], [-6.205, -4.171, -5.913], [-10.36, -12.45, -5.913], [-6.258, -12.451, -5.903], [-10.389, -10.389, -4.298], [-2.078, -6.233, -4.298], [-6.233, -10.389, -4.298], [-6.233, -6.233, -4.298], [-6.233, -2.078, -4.298], [-2.078, -2.078, -4.298], [-8.311, -10.389, -2.695], [-8.311, -6.233, -2.695], [-4.156, -10.389, -2.695], [-4.156, -6.233, -2.695], [-4.156, -2.078, -2.695], [-8.311, -2.078, -2.695], [-8.311, -8.311, -1.348], [-8.311, -4.156, -1.348], [-4.156, -8.311, -1.348], [-4.156, -4.156, -1.348], [-4.156, 0.0, -1.348], [0.0, 0.0, -1.348], [-10.389, -8.311, 0.0], [-2.078, -4.156, 0.0], [-6.233, -8.311, 0.0], [-6.233, -4.156, 0.0], [-10.389, -12.467, 0.0], [-6.233, -12.467, 0.0], [-10.389, -10.389, 1.603], [-2.078, -6.233, 1.603], [-6.233, -10.389, 1.603], [-6.233, -6.233, 1.603], [-6.233, -2.078, 1.603], [-2.078, -2.078, 1.603], [-8.311, -10.389, 3.206], [-8.311, -6.233, 3.206], [-4.156, -10.389, 3.206], [-4.156, -6.233, 3.206], [-4.156, -2.078, 3.206], [-8.311, -2.078, 3.206], [-8.311, -8.311, 4.554], [-8.311, -4.156, 4.554], [-4.156, -8.311, 4.554], [-4.156, -4.156, 4.554], [-4.156, 0.0, 4.554], [0.0, 0.0, 4.554], [-10.388, -8.27, 5.888], [-2.072, -4.167, 5.928], [-6.233, -8.362, 5.89], [-6.242, -4.161, 5.925], [-10.397, -12.477, 5.921], [-6.227, -12.468, 5.925], [-10.408, -10.348, 7.437], [-6.259, -6.289, 7.448], [-2.067, -2.083, 7.508], [-6.221, -2.084, 7.532], [-6.217, -10.402, 7.542], [-10.376, -6.234, 7.546], [-8.364, -10.394, 9.065], [-4.21, -6.263, 9.069], [-4.101, -10.315, 9.124], [-4.135, -2.088, 9.145], [-8.266, -6.338, 9.139], [-8.318, -2.094, 9.209], [-4.226, -4.219, 10.427], [-8.376, -12.429, 10.436], [-12.342, -12.37, 10.468], [-8.195, -4.284, 10.486], [-4.201, -8.241, 10.524], [-8.364, -8.425, 10.527], [-6.237, -12.03, 11.677], [-1.623, -2.071, 11.702], [-2.104, -4.57, 11.681], [-6.18, -4.054, 11.964], [-6.184, -0.114, 11.981], [-6.288, -8.405, 11.996], [-10.452, -8.301, 12.004], [-4.26, -9.776, 13.359], [-8.414, -7.019, 13.396], [-4.188, -4.598, 13.574], [-5.811, -2.126, 13.589], [-8.32, -12.204, 13.591], [-9.836, -9.791, 13.795], [-5.678, -7.022, 13.836], [-5.646, -12.283, 13.939], [-9.805, -4.53, 13.947], [-8.477, -2.144, 14.009], [-7.043, -4.559, 14.511], [-7.03, -9.617, 14.459], [-2.878, -7.17, 14.464], [-11.196, -12.213, 14.538], [-2.84, -2.171, 14.747], [-9.108, -10.891, 15.851], [-4.958, -10.858, 15.844], [-4.934, -0.941, 15.894], [-9.111, -5.925, 15.853], [-4.94, -3.38, 15.896], [-4.956, -5.889, 15.856], [-9.101, -8.421, 15.851], [-11.19, -9.654, 15.876], [-4.944, -8.368, 15.863], [-7.035, -7.135, 15.897], [-6.994, -2.157, 15.986], [-2.874, -4.673, 15.987], [-7.026, -12.112, 15.989], [-9.107, -3.445, 16.062], [-0.797, -0.87, 16.069], [-11.184, -12.126, 17.484], [-7.031, -9.63, 17.433], [-2.876, -7.158, 17.433], [-7.029, -4.661, 17.475], [-2.875, -2.16, 17.602], [-4.308, -4.672, 17.946], [-8.419, -2.159, 18.02], [-8.463, -12.114, 17.946], [-4.282, -9.632, 17.907], [-8.442, -7.158, 17.914], [-5.686, -2.161, 18.463], [-5.666, -12.11, 18.467], [-9.825, -9.641, 18.433], [-5.671, -7.147, 18.436], [-9.819, -4.679, 18.465], [-3.601, -5.904, 19.973], [-7.758, -3.412, 20.006], [-3.609, -0.911, 19.987], [-11.914, -10.878, 19.957], [-7.757, -8.395, 19.946], [-5.684, -4.661, 19.976], [-1.522, -2.16, 20.02], [-9.841, -12.127, 19.975], [-5.678, -9.636, 19.943], [-9.836, -7.151, 19.946], [-3.609, -3.412, 19.981], [-7.758, -0.907, 20.012], [-7.755, -10.883, 19.972], [-3.602, -8.393, 19.938], [-7.759, -5.906, 19.971], [-5.693, -2.166, 21.495], [-5.681, -12.131, 21.49], [-9.844, -9.633, 21.47], [-5.684, -7.158, 21.471], [-9.844, -4.651, 21.489], [-2.915, -7.18, 21.982], [-7.075, -4.64, 22.006], [-2.92, -2.177, 22.018], [-11.247, -12.114, 22.0], [-7.057, -9.618, 21.991], [-4.328, -4.66, 22.457], [-8.482, -2.16, 22.483], [-8.482, -12.13, 22.429], [-4.322, -9.638, 22.458], [-8.48, -7.152, 22.448]]}, "structure_relaxed_in_r2scan": {"lattice_angstrom": [[-8.311, 0.0, 0.0], [-4.156, -12.467, 0.0], [1.165, 2.402, 39.968]], "species": ["Cu", "Cu", "Cu", "Cu", "Cu", "Cu", "Cu", "Cu", "Cu", "Cu", "Cu", "Cu", "Cu", "Cu", "Cu", "Mg", "Mg", "Mg", "Mg", "Mg", "Cu", "Cu", "Cu", "Cu", "Cu", "Mg", "Mg", "Mg", "Mg", "Mg", "As", "As", "As", "As", "As", "As", "Mg", "In", "In", "In", "In", "In", "In", "As", "As", "As", "As", "As", "As", "Al", "Al", "Al", "Al", "Al", "Al", "As", "As", "As", "As", "As", "As", "In", "In", "In", "In", "In", "In", "As", "As", "As", "As", "As", "As", "Al", "Al", "Al", "Al", "Al", "Al", "As", "As", "As", "As", "As", "As", "In", "In", "In", "In", "In", "In", "As", "As", "As", "As", "As", "As", "Al", "Al", "Al", "Al", "Al", "Al", "As", "As", "As", "As", "As", "As", "In", "In", "In", "In", "In", "In", "As", "As", "As", "As", "As", "As", "Al", "Al", "Al", "Al", "Al", "Al", "As", "Mg", "As", "As", "As", "As", "As", "Mg", "Mg", "Mg", "Cu", "Mg", "Cu", "Cu", "Cu", "Cu", "As", "Mg", "Mg", "Mg", "Mg", "Mg", "Cu", "Cu", "Cu", "Cu", "Cu", "Cu", "Cu", "Cu", "Cu", "Cu", "Cu", "Cu", "Cu", "Cu", "Cu", "Mg", "Mg", "Mg", "Mg", "Mg", "Cu", "Cu", "Cu", "Cu", "Cu", "Mg", "Mg", "Mg", "Mg", "Mg", "Cu", "Cu", "Cu", "Cu", "Cu", "Cu", "Cu", "Cu", "Cu", "Cu", "Cu", "Cu", "Cu", "Cu", "Cu", "Mg", "Mg", "Mg", "Mg", "Mg", "Cu", "Cu", "Cu", "Cu", "Cu", "Mg", "Mg", "Mg", "Mg", "Mg"], "cartesian_positions_angstrom": [[-5.525, -4.557, -15.951], [-9.676, -12.038, -15.968], [-3.444, -8.295, -15.977], [-7.599, -8.313, -15.97], [-7.598, -0.821, -15.936], [-7.604, -3.306, -15.927], [-5.512, -9.546, -15.941], [-9.67, -7.056, -15.93], [-3.433, -3.306, -15.941], [-3.434, -0.826, -15.943], [-1.343, -2.059, -15.889], [-7.604, -5.821, -15.845], [-11.755, -10.78, -15.848], [-7.592, -10.804, -15.858], [-3.441, -5.795, -15.857], [-5.545, -2.063, -14.602], [-9.635, -4.564, -14.517], [-5.479, -12.031, -14.529], [-9.673, -9.557, -14.538], [-5.52, -7.047, -14.539], [-6.942, -4.53, -13.91], [-11.089, -12.062, -13.915], [-6.935, -9.549, -13.908], [-2.788, -7.062, -13.913], [-2.809, -2.06, -13.906], [-4.148, -4.564, -13.463], [-8.3, -12.031, -13.468], [-8.263, -7.143, -13.362], [-4.107, -9.462, -13.377], [-8.318, -2.058, -13.196], [-10.292, -8.307, -11.995], [-6.128, -8.29, -11.998], [-1.978, -3.964, -11.93], [-1.978, -0.178, -11.928], [-6.202, -0.104, -11.757], [-6.209, -4.031, -11.755], [-4.195, -2.061, -11.715], [-2.103, -6.195, -10.368], [-6.255, -10.412, -10.374], [-10.377, -10.377, -10.26], [-6.22, -6.225, -10.26], [-1.864, -2.07, -10.038], [-6.488, -2.066, -9.982], [-4.185, -10.366, -8.672], [-8.34, -6.246, -8.673], [-4.13, -6.241, -8.659], [-8.284, -10.371, -8.663], [-4.164, -2.075, -8.63], [-8.352, -2.073, -8.258], [-8.304, -8.306, -7.29], [-8.314, -4.289, -7.173], [-4.148, -8.309, -7.289], [-4.153, -4.182, -7.294], [-4.152, 0.035, -7.297], [-0.003, 0.142, -7.173], [-10.382, -8.315, -5.917], [-2.105, -4.169, -5.89], [-6.227, -8.306, -5.917], [-6.207, -4.167, -5.896], [-10.362, -12.454, -5.898], [-6.261, -12.452, -5.89], [-10.389, -10.389, -4.298], [-2.078, -6.233, -4.298], [-6.233, -10.389, -4.298], [-6.233, -6.233, -4.298], [-6.233, -2.078, -4.298], [-2.078, -2.078, -4.298], [-8.311, -10.389, -2.695], [-8.311, -6.233, -2.695], [-4.156, -10.389, -2.695], [-4.156, -6.233, -2.695], [-4.156, -2.078, -2.695], [-8.311, -2.078, -2.695], [-8.311, -8.311, -1.348], [-8.311, -4.156, -1.348], [-4.156, -8.311, -1.348], [-4.156, -4.156, -1.348], [-4.156, 0.0, -1.348], [0.0, 0.0, -1.348], [-10.389, -8.311, 0.0], [-2.078, -4.156, 0.0], [-6.233, -8.311, 0.0], [-6.233, -4.156, 0.0], [-10.389, -12.467, 0.0], [-6.233, -12.467, 0.0], [-10.389, -10.389, 1.603], [-2.078, -6.233, 1.603], [-6.233, -10.389, 1.603], [-6.233, -6.233, 1.603], [-6.233, -2.078, 1.603], [-2.078, -2.078, 1.603], [-8.311, -10.389, 3.206], [-8.311, -6.233, 3.206], [-4.156, -10.389, 3.206], [-4.156, -6.233, 3.206], [-4.156, -2.078, 3.206], [-8.311, -2.078, 3.206], [-8.311, -8.311, 4.554], [-8.311, -4.156, 4.554], [-4.156, -8.311, 4.554], [-4.156, -4.156, 4.554], [-4.156, 0.0, 4.554], [0.0, 0.0, 4.554], [-10.386, -8.267, 5.883], [-2.07, -4.164, 5.917], [-6.231, -8.366, 5.883], [-6.237, -4.165, 5.907], [-10.392, -12.474, 5.904], [-6.225, -12.472, 5.916], [-10.39, -10.349, 7.446], [-6.238, -6.291, 7.456], [-2.05, -2.086, 7.526], [-6.203, -2.086, 7.518], [-6.202, -10.408, 7.551], [-10.359, -6.23, 7.556], [-8.344, -10.404, 9.056], [-4.188, -6.253, 9.064], [-4.086, -10.318, 9.113], [-4.132, -2.091, 9.124], [-8.248, -6.336, 9.124], [-8.28, -2.098, 9.168], [-4.205, -4.207, 10.429], [-8.356, -12.444, 10.431], [-12.33, -12.392, 10.449], [-8.181, -4.269, 10.468], [-4.166, -8.238, 10.527], [-8.327, -8.428, 10.524], [-6.208, -12.046, 11.639], [-1.62, -2.081, 11.774], [-2.067, -4.578, 11.646], [-6.168, -4.062, 11.946], [-6.172, -0.123, 11.946], [-6.243, -8.394, 11.966], [-10.397, -8.309, 11.983], [-4.278, -9.778, 13.38], [-8.422, -6.998, 13.408], [-4.19, -4.609, 13.579], [-5.814, -2.129, 13.591], [-8.336, -12.178, 13.587], [-9.867, -9.782, 13.801], [-5.702, -7.006, 13.82], [-5.667, -12.282, 13.932], [-9.818, -4.499, 13.942], [-8.471, -2.139, 14.026], [-7.047, -4.548, 14.503], [-7.036, -9.612, 14.446], [-2.884, -7.167, 14.453], [-11.208, -12.207, 14.513], [-2.879, -2.163, 14.734], [-9.127, -10.878, 15.861], [-4.97, -10.86, 15.842], [-4.952, -0.929, 15.897], [-9.126, -5.912, 15.855], [-4.955, -3.38, 15.904], [-4.964, -5.902, 15.861], [-9.116, -8.41, 15.861], [-11.209, -9.654, 15.891], [-4.959, -8.363, 15.863], [-7.054, -7.121, 15.905], [-6.999, -2.152, 15.999], [-2.888, -4.665, 15.992], [-7.046, -12.108, 15.988], [-9.118, -3.446, 16.079], [-0.812, -0.855, 16.074], [-11.187, -12.117, 17.475], [-7.041, -9.622, 17.436], [-2.886, -7.157, 17.433], [-7.028, -4.659, 17.474], [-2.896, -2.155, 17.589], [-4.31, -4.696, 17.956], [-8.425, -2.146, 18.007], [-8.462, -12.101, 17.955], [-4.3, -9.638, 17.915], [-8.454, -7.151, 17.929], [-5.696, -2.157, 18.46], [-5.673, -12.103, 18.465], [-9.847, -9.637, 18.432], [-5.678, -7.146, 18.446], [-9.831, -4.676, 18.468], [-3.607, -5.906, 19.998], [-7.766, -3.403, 20.01], [-3.629, -0.913, 19.989], [-11.928, -10.873, 19.982], [-7.764, -8.391, 19.956], [-5.695, -4.665, 19.986], [-1.528, -2.156, 20.022], [-9.855, -12.124, 19.971], [-5.689, -9.632, 19.965], [-9.847, -7.153, 19.96], [-3.628, -3.412, 19.984], [-7.77, -0.909, 20.018], [-7.765, -10.877, 19.984], [-3.612, -8.395, 19.949], [-7.772, -5.902, 19.998], [-5.707, -2.161, 21.51], [-5.694, -12.125, 21.508], [-9.86, -9.633, 21.486], [-5.692, -7.158, 21.494], [-9.854, -4.65, 21.511], [-2.924, -7.195, 22.002], [-7.085, -4.631, 22.018], [-2.941, -2.18, 22.02], [-11.253, -12.117, 22.008], [-7.081, -9.61, 22.012], [-4.346, -4.661, 22.478], [-8.494, -2.153, 22.511], [-8.511, -12.128, 22.442], [-4.334, -9.637, 22.485], [-8.5, -7.153, 22.472]]}}, {"contact_face": "(110)", "contact_strains_percent": [3.5, -2.5], "area_angstrom2": 103.6, "formula": "Al24As54Cu65In24Mg39", "electron_barrier_eV": 0.24, "hole_barrier_eV": 1.12, "interface_energy_J_per_m2": 0.37, "rough_electron_barriers_at_the_semiconductors_upper_and_lower_faces_from_the_field_in_its_middle_eV": [0.07, 0.41], "k_mesh": [4, 2, 1], "largest_force_eV_per_angstrom": 0.051, "relaxation_settled": true, "thickest_mixed_layer_angstrom": 3.2, "contact_atoms": 104, "contact_atoms_over_3.6_angstrom_from_the_semiconductors": 64, "structure_from_the_learned_potential": {"lattice_angstrom": [[8.311, 0.0, 0.0], [0.0, 12.467, 0.0], [-2.378, 0.088, 39.202]], "species": ["Mg", "Mg", "Mg", "Mg", "Mg", "Cu", "Cu", "Cu", "Cu", "Cu", "Mg", "Cu", "Cu", "Cu", "Cu", "Cu", "Cu", "Cu", "As", "Mg", "Mg", "Cu", "Mg", "Mg", "Cu", "Mg", "Mg", "Cu", "Cu", "Cu", "As", "As", "As", "As", "As", "In", "Mg", "In", "In", "In", "In", "In", "Mg", "As", "As", "As", "As", "As", "As", "Al", "Al", "Al", "Al", "Al", "Al", "As", "As", "As", "As", "As", "As", "In", "In", "In", "In", "In", "In", "As", "As", "As", "As", "As", "As", "Al", "Al", "Al", "Al", "Al", "Al", "As", "As", "As", "As", "As", "As", "In", "In", "In", "In", "In", "In", "As", "As", "As", "As", "As", "As", "Al", "Al", "Al", "Al", "Al", "Al", "As", "As", "As", "As", "As", "As", "In", "In", "In", "In", "In", "In", "As", "As", "As", "As", "As", "As", "Al", "Al", "Al", "Al", "Al", "Al", "Mg", "As", "As", "As", "As", "As", "As", "Cu", "Mg", "Mg", "Cu", "Mg", "Cu", "Cu", "Cu", "Mg", "Mg", "Cu", "Mg", "Cu", "Cu", "Cu", "Cu", "Cu", "Cu", "Cu", "Cu", "Mg", "Cu", "Cu", "Mg", "Cu", "Mg", "Mg", "Cu", "Mg", "Mg", "Cu", "Cu", "Cu", "Cu", "Cu", "Cu", "Cu", "Cu", "Cu", "Cu", "Cu", "Cu", "Mg", "Mg", "Mg", "Mg", "Mg", "Mg", "Cu", "Cu", "Cu", "Cu", "Cu", "Cu", "Cu", "Cu", "Cu", "Cu", "Cu", "Cu", "Mg", "Mg", "Mg", "Mg", "Mg", "Mg", "Cu", "Cu", "Cu", "Cu", "Cu", "Cu"], "cartesian_positions_angstrom": [[7.235, 2.436, -15.971], [1.733, 1.346, -15.956], [4.44, 9.651, -15.862], [1.673, 10.696, -15.934], [4.516, 6.596, -15.836], [1.728, 6.038, -15.818], [5.791, 12.257, -15.902], [7.208, 10.179, -15.844], [0.318, 8.103, -15.814], [3.153, 4.012, -15.792], [7.294, 5.516, -15.805], [4.488, 1.923, -15.812], [2.452, 8.099, -14.605], [6.518, 8.131, -14.578], [1.034, 3.998, -14.573], [7.819, 12.204, -14.704], [3.74, 12.322, -14.61], [5.298, 3.981, -14.513], [0.255, 1.785, -13.622], [5.865, 1.427, -13.518], [5.742, 10.716, -13.476], [3.036, 10.238, -13.407], [3.041, 2.55, -13.444], [0.337, 9.663, -13.457], [5.946, 6.084, -13.36], [0.322, 6.619, -13.371], [3.257, 5.627, -13.376], [1.552, 12.11, -13.631], [4.486, 8.175, -13.258], [7.46, 4.078, -13.062], [2.305, 8.132, -12.116], [6.59, 8.327, -12.008], [1.415, 4.319, -11.942], [5.318, 4.036, -11.946], [5.989, 12.374, -11.329], [3.352, 12.496, -11.861], [0.276, 12.585, -11.388], [6.183, 6.159, -10.362], [2.253, 2.252, -10.303], [2.065, 6.211, -10.165], [6.182, 2.276, -10.042], [6.202, 10.116, -9.91], [2.2, 10.142, -10.406], [4.007, 10.334, -8.581], [0.183, 10.367, -8.726], [8.238, 6.249, -8.661], [0.108, 2.065, -8.692], [4.177, 6.282, -8.624], [4.119, 2.164, -8.458], [0.021, -0.048, -7.304], [8.344, 4.17, -7.292], [8.309, 8.337, -7.277], [4.155, -0.033, -7.25], [4.171, 4.243, -7.19], [4.13, 8.33, -7.203], [6.256, -0.004, -5.942], [6.278, 4.159, -5.916], [6.236, 8.315, -5.915], [2.072, -0.003, -5.916], [2.075, 4.173, -5.903], [2.048, 8.292, -5.894], [6.233, 10.389, -4.298], [6.233, 2.078, -4.298], [6.233, 6.233, -4.298], [2.078, 10.389, -4.298], [2.078, 2.078, -4.298], [2.078, 6.233, -4.298], [0.0, 10.389, -2.695], [0.0, 2.078, -2.695], [0.0, 6.233, -2.695], [4.156, 10.389, -2.695], [4.156, 2.078, -2.695], [4.156, 6.233, -2.695], [0.0, 0.0, -1.348], [8.311, 4.156, -1.348], [8.311, 8.311, -1.348], [4.156, 0.0, -1.348], [4.156, 4.156, -1.348], [4.156, 8.311, -1.348], [6.233, 0.0, 0.0], [6.233, 4.156, 0.0], [6.233, 8.311, 0.0], [2.078, 0.0, 0.0], [2.078, 4.156, 0.0], [2.078, 8.311, 0.0], [6.233, 10.389, 1.603], [6.233, 2.078, 1.603], [6.233, 6.233, 1.603], [2.078, 10.389, 1.603], [2.078, 2.078, 1.603], [2.078, 6.233, 1.603], [0.0, 10.389, 3.206], [0.0, 2.078, 3.206], [0.0, 6.233, 3.206], [4.156, 10.389, 3.206], [4.156, 2.078, 3.206], [4.156, 6.233, 3.206], [0.0, 0.0, 4.554], [8.311, 4.156, 4.554], [8.311, 8.311, 4.554], [4.156, 0.0, 4.554], [4.156, 4.156, 4.554], [4.156, 8.311, 4.554], [6.232, 0.011, 5.92], [6.234, 4.069, 5.913], [6.233, 8.309, 5.914], [2.075, 0.065, 5.888], [2.08, 4.102, 5.931], [2.078, 8.343, 5.948], [6.3, 6.178, 7.407], [2.113, 6.203, 7.465], [6.16, 10.396, 7.49], [2.039, 10.493, 7.478], [2.072, 2.06, 7.588], [6.226, 2.036, 7.586], [8.239, 10.387, 9.066], [4.274, 6.212, 9.106], [4.1, 10.484, 9.119], [0.011, 6.118, 9.155], [8.306, 2.047, 9.236], [4.15, 2.007, 9.236], [0.818, 8.312, 10.083], [3.372, 8.36, 10.105], [4.324, 4.127, 10.469], [8.097, 12.386, 10.491], [0.247, 4.086, 10.651], [3.937, 12.418, 10.671], [6.325, 6.861, 11.064], [6.431, 4.224, 12.033], [2.427, 4.156, 12.037], [1.707, 12.267, 12.049], [6.027, 12.359, 12.093], [0.056, 8.241, 12.402], [4.161, 8.097, 12.398], [2.11, 1.982, 13.409], [2.014, 6.596, 13.483], [2.19, 9.811, 13.487], [3.616, 12.441, 13.483], [4.837, 2.467, 13.556], [6.255, 8.217, 13.596], [4.905, 10.306, 13.583], [0.588, 3.974, 13.54], [7.632, 10.699, 13.608], [7.726, 1.456, 13.592], [7.59, 6.103, 13.625], [4.839, 5.699, 13.725], [1.445, 12.351, 14.626], [2.77, 4.056, 14.652], [6.887, 4.037, 14.716], [5.617, 12.362, 14.701], [4.194, 8.268, 14.853], [-0.006, 8.184, 14.859], [7.688, 12.362, 15.926], [0.761, 10.301, 15.961], [3.489, 1.44, 15.947], [4.825, 4.045, 15.954], [3.427, 6.126, 15.986], [3.504, 10.847, 15.979], [6.258, 1.974, 15.958], [0.716, 2.519, 15.97], [0.692, 5.576, 15.998], [2.096, 8.212, 16.015], [6.265, 9.744, 16.055], [6.247, 6.689, 16.08], [0.03, 8.237, 17.263], [2.761, 4.043, 17.174], [5.597, 12.359, 17.159], [4.164, 8.189, 17.258], [6.906, 4.053, 17.204], [1.439, 12.392, 17.135], [6.252, 8.208, 18.483], [0.703, 4.053, 18.426], [3.494, 12.369, 18.395], [4.871, 10.292, 18.443], [7.632, 6.13, 18.458], [2.099, 1.98, 18.422], [7.651, 10.835, 18.441], [2.081, 6.661, 18.458], [4.858, 2.513, 18.416], [2.11, 9.755, 18.443], [4.853, 5.581, 18.462], [7.651, 1.444, 18.413], [4.169, 8.214, 19.698], [6.956, 4.054, 19.676], [1.403, 12.36, 19.62], [0.02, 8.2, 19.704], [2.79, 4.054, 19.676], [5.561, 12.39, 19.606], [2.096, 8.208, 20.916], [4.888, 4.063, 20.901], [7.619, 12.357, 20.852], [0.708, 10.292, 20.888], [3.491, 6.132, 20.915], [6.255, 1.975, 20.884], [3.456, 10.816, 20.887], [6.253, 6.657, 20.914], [0.724, 2.538, 20.878], [6.236, 9.73, 20.879], [0.734, 5.601, 20.921], [3.47, 1.429, 20.86], [0.014, 8.209, 22.159], [2.832, 4.077, 22.178], [5.506, 12.326, 22.041], [4.176, 8.203, 22.159], [6.991, 4.055, 22.149], [1.364, 12.406, 22.094]]}, "structure_relaxed_in_r2scan": {"lattice_angstrom": [[8.311, 0.0, 0.0], [0.0, 12.467, 0.0], [-2.387, 0.093, 39.219]], "species": ["Mg", "Mg", "Mg", "Mg", "Mg", "Cu", "Cu", "Cu", "Cu", "Cu", "Mg", "Cu", "Cu", "Cu", "Cu", "Cu", "Cu", "Cu", "As", "Mg", "Mg", "Cu", "Mg", "Mg", "Cu", "Mg", "Mg", "Cu", "Cu", "Cu", "As", "As", "As", "As", "As", "In", "Mg", "In", "In", "In", "In", "In", "Mg", "As", "As", "As", "As", "As", "As", "Al", "Al", "Al", "Al", "Al", "Al", "As", "As", "As", "As", "As", "As", "In", "In", "In", "In", "In", "In", "As", "As", "As", "As", "As", "As", "Al", "Al", "Al", "Al", "Al", "Al", "As", "As", "As", "As", "As", "As", "In", "In", "In", "In", "In", "In", "As", "As", "As", "As", "As", "As", "Al", "Al", "Al", "Al", "Al", "Al", "As", "As", "As", "As", "As", "As", "In", "In", "In", "In", "In", "In", "As", "As", "As", "As", "As", "As", "Al", "Al", "Al", "Al", "Al", "Al", "Mg", "As", "As", "As", "As", "As", "As", "Cu", "Mg", "Mg", "Cu", "Mg", "Cu", "Cu", "Cu", "Mg", "Mg", "Cu", "Mg", "Cu", "Cu", "Cu", "Cu", "Cu", "Cu", "Cu", "Cu", "Mg", "Cu", "Cu", "Mg", "Cu", "Mg", "Mg", "Cu", "Mg", "Mg", "Cu", "Cu", "Cu", "Cu", "Cu", "Cu", "Cu", "Cu", "Cu", "Cu", "Cu", "Cu", "Mg", "Mg", "Mg", "Mg", "Mg", "Mg", "Cu", "Cu", "Cu", "Cu", "Cu", "Cu", "Cu", "Cu", "Cu", "Cu", "Cu", "Cu", "Mg", "Mg", "Mg", "Mg", "Mg", "Mg", "Cu", "Cu", "Cu", "Cu", "Cu", "Cu"], "cartesian_positions_angstrom": [[7.231, 2.421, -15.994], [1.753, 1.36, -15.989], [4.448, 9.655, -15.877], [1.685, 10.686, -15.967], [4.507, 6.577, -15.852], [1.73, 6.029, -15.844], [5.81, 12.254, -15.922], [7.213, 10.167, -15.885], [0.32, 8.099, -15.817], [3.153, 3.999, -15.796], [7.299, 5.517, -15.833], [4.498, 1.914, -15.832], [2.451, 8.094, -14.603], [6.525, 8.125, -14.58], [1.039, 4.005, -14.553], [7.829, 12.167, -14.708], [3.768, 12.342, -14.606], [5.293, 3.963, -14.514], [0.26, 1.776, -13.658], [5.865, 1.402, -13.543], [5.759, 10.726, -13.5], [3.068, 10.235, -13.443], [3.05, 2.53, -13.461], [0.349, 9.662, -13.483], [5.942, 6.064, -13.406], [0.329, 6.615, -13.405], [3.238, 5.616, -13.389], [1.579, 12.094, -13.676], [4.493, 8.176, -13.247], [7.436, 4.039, -13.067], [2.314, 8.139, -12.111], [6.596, 8.317, -12.002], [1.387, 4.295, -11.909], [5.307, 4.072, -11.925], [5.99, 12.392, -11.314], [3.361, 12.491, -11.868], [0.263, 12.552, -11.489], [6.174, 6.174, -10.348], [2.203, 2.189, -10.304], [2.057, 6.21, -10.176], [6.173, 2.284, -10.04], [6.216, 10.113, -9.926], [2.188, 10.146, -10.415], [4.01, 10.334, -8.58], [0.189, 10.371, -8.692], [8.234, 6.257, -8.638], [0.076, 2.097, -8.637], [4.163, 6.273, -8.603], [4.098, 2.153, -8.464], [0.01, -0.036, -7.302], [8.33, 4.188, -7.271], [8.305, 8.339, -7.272], [4.15, -0.033, -7.258], [4.159, 4.23, -7.194], [4.124, 8.325, -7.206], [6.246, -0.003, -5.922], [6.261, 4.163, -5.89], [6.231, 8.315, -5.896], [2.07, -0.0, -5.9], [2.069, 4.173, -5.88], [2.045, 8.296, -5.876], [6.233, 10.389, -4.298], [6.233, 2.078, -4.298], [6.233, 6.233, -4.298], [2.078, 10.389, -4.298], [2.078, 2.078, -4.298], [2.078, 6.233, -4.298], [0.0, 10.389, -2.695], [0.0, 2.078, -2.695], [0.0, 6.233, -2.695], [4.156, 10.389, -2.695], [4.156, 2.078, -2.695], [4.156, 6.233, -2.695], [0.0, 0.0, -1.348], [8.311, 4.156, -1.348], [8.311, 8.311, -1.348], [4.156, 0.0, -1.348], [4.156, 4.156, -1.348], [4.156, 8.311, -1.348], [6.233, 0.0, 0.0], [6.233, 4.156, 0.0], [6.233, 8.311, 0.0], [2.078, 0.0, 0.0], [2.078, 4.156, 0.0], [2.078, 8.311, 0.0], [6.233, 10.389, 1.603], [6.233, 2.078, 1.603], [6.233, 6.233, 1.603], [2.078, 10.389, 1.603], [2.078, 2.078, 1.603], [2.078, 6.233, 1.603], [0.0, 10.389, 3.206], [0.0, 2.078, 3.206], [0.0, 6.233, 3.206], [4.156, 10.389, 3.206], [4.156, 2.078, 3.206], [4.156, 6.233, 3.206], [0.0, 0.0, 4.554], [8.311, 4.156, 4.554], [8.311, 8.311, 4.554], [4.156, 0.0, 4.554], [4.156, 4.156, 4.554], [4.156, 8.311, 4.554], [6.233, 0.006, 5.905], [6.234, 4.08, 5.901], [6.233, 8.312, 5.897], [2.075, 0.066, 5.876], [2.079, 4.102, 5.906], [2.077, 8.346, 5.935], [6.292, 6.188, 7.416], [2.117, 6.196, 7.451], [6.175, 10.392, 7.493], [2.036, 10.501, 7.488], [2.076, 2.065, 7.59], [6.227, 2.038, 7.579], [8.244, 10.395, 9.07], [4.248, 6.2, 9.075], [4.108, 10.475, 9.101], [0.023, 6.115, 9.113], [8.302, 2.042, 9.208], [4.156, 2.013, 9.212], [0.809, 8.3, 10.077], [3.378, 8.343, 10.096], [4.314, 4.131, 10.472], [8.103, 12.4, 10.511], [0.227, 4.085, 10.611], [3.953, 12.42, 10.647], [6.327, 6.89, 11.114], [6.425, 4.264, 11.985], [2.383, 4.123, 12.002], [1.75, 12.293, 12.026], [6.025, 12.385, 12.075], [0.064, 8.249, 12.401], [4.157, 8.099, 12.394], [2.113, 1.988, 13.404], [2.008, 6.587, 13.499], [2.189, 9.817, 13.53], [3.593, 12.422, 13.539], [4.848, 2.454, 13.566], [6.257, 8.225, 13.611], [4.892, 10.299, 13.609], [0.622, 4.005, 13.604], [7.613, 10.689, 13.613], [7.725, 1.485, 13.616], [7.596, 6.112, 13.661], [4.858, 5.716, 13.758], [1.412, 12.358, 14.634], [2.814, 4.052, 14.666], [6.892, 4.039, 14.725], [5.627, 12.356, 14.694], [4.194, 8.259, 14.859], [-0.002, 8.184, 14.868], [7.68, 12.362, 15.947], [0.768, 10.31, 15.971], [3.491, 1.448, 15.966], [4.844, 4.046, 15.982], [3.43, 6.123, 16.005], [3.507, 10.838, 16.009], [6.259, 1.975, 15.969], [0.722, 2.521, 15.995], [0.698, 5.592, 16.026], [2.096, 8.215, 16.023], [6.269, 9.743, 16.072], [6.252, 6.696, 16.102], [0.029, 8.245, 17.27], [2.766, 4.048, 17.186], [5.597, 12.374, 17.158], [4.166, 8.193, 17.262], [6.921, 4.034, 17.216], [1.436, 12.383, 17.158], [6.251, 8.204, 18.49], [0.71, 4.061, 18.426], [3.493, 12.367, 18.393], [4.88, 10.297, 18.449], [7.632, 6.129, 18.464], [2.104, 1.98, 18.436], [7.66, 10.831, 18.448], [2.08, 6.659, 18.467], [4.86, 2.512, 18.421], [2.111, 9.755, 18.446], [4.852, 5.588, 18.475], [7.652, 1.451, 18.419], [4.168, 8.216, 19.706], [6.962, 4.061, 19.682], [1.414, 12.363, 19.644], [0.021, 8.199, 19.71], [2.788, 4.06, 19.692], [5.558, 12.386, 19.604], [2.092, 8.204, 20.923], [4.889, 4.063, 20.9], [7.621, 12.359, 20.856], [0.708, 10.282, 20.89], [3.493, 6.139, 20.922], [6.254, 1.981, 20.884], [3.454, 10.817, 20.88], [6.255, 6.648, 20.912], [0.73, 2.537, 20.868], [6.24, 9.728, 20.878], [0.73, 5.599, 20.921], [3.47, 1.432, 20.856], [0.008, 8.19, 22.169], [2.832, 4.082, 22.189], [5.524, 12.322, 22.046], [4.175, 8.208, 22.164], [6.976, 4.06, 22.167], [1.356, 12.4, 22.117]]}}], "notes_on_the_results": {"notes": ["in cells 1 and 2 the two interfaces together are rich in the semiconductor's anions, as the search could choose among a face's endings and add atoms; a real contact with fewer to draw on could have another barrier", "at electron barriers under 0.08 eV the Fermi level is inside r²SCAN's own conduction band, whose electrons may hold the barrier up", "in all of its cells the two crystals have mixed, so the interface isn't abrupt: the barrier there is that of the mixed layer found, and not of the contact's own crystal and face, and the interface energy includes the heat of that reaction, as far as this thin cell and short search let it go", "the search could add or remove atoms at the chemical potentials given, as if from a reservoir, and the interface energy includes what that gained; had the two crystals been their only source, with pure elements left over or the alloy's proportions shifted, the same cells would give 0.70 J/m², or less if those elements reacted in turn", "along (001) this ordered alloy is a stack of pure planes, and the search tried only three of each face's four endings, so which parent compound's layer meets the contact, and a surplus of up to a plane, may come from that limit or from only a slight preference"]}, "run_times": ["structure search with the learned potential PET-MAD, 4 runs (161 to 209 atoms): 883 to 1,158 s each on 16 vCPUs (AMD EPYC).", "r²SCAN relaxation in our DFT code, 2 runs (206 to 209 atoms): 177 to 200 s each on 60 vCPUs (AMD EPYC).", "r²SCAN single point in our DFT code (209 atoms): 847 s on 60 vCPUs (Intel Xeon).", "r²SCAN single point in our DFT code (206 atoms): 176 s on 60 vCPUs (AMD EPYC)."]}